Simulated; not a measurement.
{"material": "amorphous SiO₂/largely crystalline HfO₂ with an oxide layer of Po, at 3.6×10¹⁴ cations/cm²", "family": "thinner and thicker dipole layers between amorphous silica and largely crystalline hafnia", "design": {"dopant": "Po", "codopant": null, "share": 50, "cations": 4}, "added_cations_1e14_per_cm2": {"Po": 3.63}, "method": "Learned potentials made this structure. NEP89 quenched the two films, and PET-MAD relaxed them, and then, with every mass set to 25 u, melted the middle of the stack at 5000 K, held it at 3200 K for 4.5 ps, cooled it to 1400 K in 9 ps and then to 100 K, and relaxed it. r²SCAN at 500 eV (PAW, Γ point, dipole correction) then relaxed it for up to 12 steps, towards 0.12 eV/Å. Atoms tagged 0 stayed where the potentials put them, and those tagged 2 moved as one body. The undoped stacks' and crystalline oxides' values were calculated beforehand in the DFT code, with the same PAW files. A threshold shift is the vacuum step of a blank, which is the same stack with a layer of HfO₂, less this stack's. The blank's layer has as many cations as this one. What HSE06 adds to the blank is taken from a blank with eight. No cell was tested for whether bonds still join the silica to the hafnia.", "check_against_measurements": "At this dose the method failed its check. With La, Al and Y, mean shifts from the blank were 0.165 V off, where predicting no shift gives 0.166, though the three came out in the measured order. From the stack with no layer, which wasn't the check's zero, they were 0.05 V off. The measured values were interpolated or scaled from other doses, and the other elements and quantities are unchecked at this one. No measured shift was compared for Po.", "limits": "There is no silicon channel, gate metal or fixed charge, and the layer was put at the interface by hand. The potentials have no explicit long-range electrostatics. PET-MAD's energies favour large dipoles more than r²SCAN's do, so it probably exaggerates differences between layers. The slab's free faces can set its gap. The melt's height is fixed by an assumed volume for each oxide, which the added thickness mostly repeats.", "note": "This is one small glass. Its step scatters from glass to glass by 0.6 to 1.2 V, depending on the layer, so only the mean of many is a prediction. A state's shares are as the DFT code divides it among the atoms, and another division would give other shares.", "zero_of_the_shifts": "The blank only adds HfO₂ to HfO₂, which should shift nothing, yet its vacuum step lies 0.21 ± 0.05 V from that of the stack with no layer, for an unknown cause. So the zero of these shifts is unsure by about that much, and those from the blank were mostly more negative than the measured ones.", "threshold_shift_of_all_cells_V": {"mean": -0.795, "standard_error": 0.072, "cells": 125, "mean_from_the_stack_with_no_layer": -0.567}, "r2SCAN": {"vacuum_step_hafnia_less_silica_eV": -1.121, "slab_gap_eV": 2.979, "highest_filled_state_shares": {"O": 0.83, "Si": 0.01, "Hf": 0.04, "Po": 0.13}, "lowest_empty_state_shares": {"O": 0.46, "Si": 0.02, "Hf": 0.01, "Po": 0.52}, "threshold_shift_V": -0.732, "largest_force_left_eV_per_angstrom": 0.351, "dopants": {"Po": {"effective_coordination_number": 3.93, "oxygen_bond_angstrom": 2.075, "share_of_its_oxygens_on_Si": 0.43, "share_of_its_oxygens_on_Hf": 0.43}}, "Si_O_Si_bridges": 43, "oxygens_on_one_Si": 10, "O_O_bonds": 0}, "structure_from_the_learned_potentials": {"cell_angstrom": [10.5, 10.5, 28.0], "elements": "O O O O Si O Si O O O O O Si O O Si Si Si O Si Si O O O Si O Si O O Si O O O Si O O O O O Si Si O O Si O O O O O Si Si O O O O O O Si Si O Si O O O Si Si O O Si O O Si O O Hf Hf O O O O O O O O O Hf Hf O Hf O Hf Hf Hf Hf O O Hf O Hf O O O O O O O O Hf Hf O Hf Hf Hf O O O Hf O O O O O O Hf O Hf O O O O O O Hf Hf O O O Hf O O O O Hf Hf O O O Po Po O O O O O Po Po", "tags": "101100001101111010111001000011101101111100010001011101000000111001010010112112121122211212111222212212111212222211222221211211111212212111122212111111111111", "positions_angstrom": [[4.095, 7.937, 10.415], [8.443, 6.073, 7.705], [9.433, 1.292, 14.465], [4.986, 10.173, 11.464], [9.724, 2.888, 8.187], [2.887, 0.908, 7.891], [4.263, 3.494, 6.859], [10.034, 6.24, 5.695], [0.738, 9.296, 9.977], [3.561, 1.222, 13.008], [4.219, 4.968, 6.192], [10.135, 6.565, 10.117], [3.644, 1.761, 9.064], [5.643, 5.892, 9.312], [4.099, 8.694, 13.233], [7.697, 0.242, 5.716], [2.771, 2.209, 12.062], [8.454, 5.959, 6.072], [7.072, 1.259, 11.056], [4.149, 4.973, 11.858], [10.156, 10.406, 13.96], [3.634, 6.554, 8.054], [2.22, 6.694, 5.889], [8.654, 3.155, 11.715], [1.938, 1.7, 6.805], [7.77, 4.581, 5.482], [6.352, 8.117, 5.976], [4.83, 7.526, 5.832], [7.932, 5.552, 10.231], [5.946, 0.32, 10.391], [5.213, 7.073, 17.113], [3.028, 2.708, 6.103], [8.914, 8.781, 8.827], [9.129, 5.681, 9.152], [8.655, 2.882, 6.999], [9.166, 1.931, 9.392], [7.417, 0.128, 16.757], [5.622, 4.41, 11.425], [2.856, 1.917, 10.474], [8.016, 2.433, 10.43], [7.491, 9.409, 8.359], [9.236, 10.458, 5.273], [0.541, 7.594, 7.79], [0.874, 9.265, 11.57], [6.641, 9.567, 5.244], [3.904, 3.24, 8.451], [10.012, 4.357, 8.821], [6.715, 9.61, 9.715], [6.643, 8.289, 7.559], [4.165, 6.528, 9.56], [6.513, 4.802, 10.123], [2.427, 9.663, 11.733], [7.672, 0.173, 7.35], [10.324, 10.244, 12.32], [0.144, 10.117, 7.558], [0.609, 8.67, 5.389], [5.844, 3.1, 6.688], [0.024, 8.908, 8.638], [0.727, 7.261, 6.19], [7.322, 1.73, 5.164], [10.307, 6.491, 11.739], [1.178, 2.348, 12.543], [3.377, 5.474, 10.508], [1.306, 0.767, 5.632], [0.179, 10.134, 5.927], [3.917, 8.992, 11.651], [0.671, 2.4, 7.605], [6.991, 3.362, 9.524], [3.73, 6.478, 6.456], [7.495, 7.1, 5.43], [5.078, 1.081, 9.278], [7.357, 3.101, 6.07], [9.487, 4.005, 14.084], [2.055, 1.561, 18.521], [7.414, 7.087, 22.408], [0.779, 3.438, 18.572], [6.613, 7.27, 14.556], [8.562, 1.837, 22.836], [7.499, 1.991, 18.446], [8.888, 3.588, 21.023], [7.626, 2.868, 15.719], [2.673, 6.788, 18.018], [3.312, 5.333, 22.833], [0.914, 3.584, 20.83], [0.875, 8.836, 22.788], [0.672, 0.079, 18.738], [3.096, 10.408, 14.447], [8.564, 8.835, 22.836], [3.881, 5.316, 17.306], [6.163, 3.589, 20.823], [8.783, 1.793, 16.855], [3.728, 1.984, 17.515], [3.782, 8.634, 17.618], [7.415, 3.587, 22.409], [3.318, 8.84, 22.832], [6.122, 8.838, 22.777], [4.754, 8.839, 21.302], [8.906, 6.582, 12.556], [10.006, 8.837, 21.314], [3.317, 1.837, 22.832], [0.697, 5.187, 12.161], [3.634, 3.587, 21.015], [4.671, 0.051, 17.496], [5.01, 8.732, 19.23], [10.284, 3.112, 16.932], [3.638, 7.088, 21.023], [7.44, 8.742, 18.532], [4.754, 1.839, 21.302], [7.417, 0.086, 22.409], [0.873, 1.838, 22.79], [10.005, 1.838, 21.315], [2.167, 3.586, 22.413], [6.36, 0.099, 18.564], [10.275, 7.458, 16.916], [8.887, 7.09, 21.018], [6.117, 5.338, 22.78], [2.167, 7.087, 22.413], [6.164, 7.086, 20.821], [0.916, 7.09, 20.829], [4.966, 5.346, 19.193], [3.637, 0.09, 21.016], [2.535, 3.864, 17.656], [9.961, 10.463, 17.052], [2.172, 0.087, 22.414], [7.446, 5.335, 18.398], [6.429, 7.0, 18.76], [3.256, 1.364, 15.718], [6.98, 4.64, 13.764], [5.032, 1.892, 19.197], [0.87, 5.341, 22.781], [2.006, 9.186, 18.237], [8.56, 5.34, 22.832], [4.751, 5.337, 21.304], [4.623, 7.171, 14.565], [6.121, 1.84, 22.776], [3.608, 5.71, 15.421], [1.18, 10.275, 14.491], [6.384, 3.668, 18.721], [10.099, 1.815, 19.213], [8.89, 0.087, 21.023], [0.916, 0.086, 20.833], [6.165, 0.086, 20.823], [0.774, 7.214, 18.589], [10.001, 5.34, 21.308], [0.099, 5.329, 19.084], [3.696, 8.77, 15.612], [9.264, 9.163, 14.513], [8.708, 8.858, 16.538], [7.806, 2.679, 13.674], [4.292, 6.152, 12.889], [10.194, 8.83, 19.279], [0.708, 7.766, 12.142], [3.272, 3.733, 12.444], [5.088, 3.583, 17.178], [0.972, 3.974, 13.749], [8.224, 6.054, 14.404]]}, "structure_after_r2SCAN": {"cell_angstrom": [10.5, 10.5, 28.0], "elements": "O O O O Si O Si O O O O O Si O O Si Si Si O Si Si O O O Si O Si O O Si O O O Si O O O O O Si Si O O Si O O O O O Si Si O O O O O O Si Si O Si O O O Si Si O O Si O O Si O O Hf Hf O O O O O O O O O Hf Hf O Hf O Hf Hf Hf Hf O O Hf O Hf O O O O O O O O Hf Hf O Hf Hf Hf O O O Hf O O O O O O Hf O Hf O O O O O O Hf Hf O O O Hf O O O O Hf Hf O O O Po Po O O O O O Po Po", "tags": "101100001101111010111001000011101101111100010001011101000000111001010010112112121122211212111222212212111212222211222221211211111212212111122212111111111111", "positions_angstrom": [[4.213, 7.873, 10.428], [8.443, 6.073, 7.705], [9.679, 1.136, 14.602], [5.081, 10.123, 11.513], [9.724, 2.888, 8.187], [2.887, 0.908, 7.891], [4.263, 3.494, 6.859], [10.034, 6.24, 5.695], [0.687, 9.302, 10.003], [3.593, 1.118, 13.047], [4.219, 4.968, 6.192], [10.204, 6.535, 10.111], [3.651, 1.755, 9.069], [5.676, 5.831, 9.258], [4.162, 8.627, 13.248], [7.697, 0.242, 5.716], [2.844, 2.12, 12.084], [8.454, 5.959, 6.072], [7.1, 1.278, 11.106], [4.201, 4.935, 11.851], [10.378, 10.25, 14.089], [3.634, 6.554, 8.054], [2.22, 6.694, 5.889], [8.752, 3.108, 11.79], [1.938, 1.7, 6.805], [7.77, 4.581, 5.482], [6.352, 8.117, 5.976], [4.83, 7.526, 5.832], [7.97, 5.612, 10.24], [5.986, 0.334, 10.43], [5.544, 6.915, 17.251], [3.028, 2.708, 6.103], [8.913, 8.756, 8.805], [9.158, 5.697, 9.144], [8.655, 2.882, 6.999], [9.191, 1.934, 9.406], [7.765, -0.023, 16.953], [5.724, 4.5, 11.474], [2.867, 1.864, 10.49], [8.089, 2.436, 10.501], [7.491, 9.409, 8.359], [9.236, 10.458, 5.273], [0.541, 7.594, 7.79], [0.974, 9.204, 11.575], [6.641, 9.567, 5.244], [3.904, 3.24, 8.451], [10.012, 4.357, 8.821], [6.755, 9.645, 9.724], [6.643, 8.289, 7.559], [4.215, 6.484, 9.541], [6.578, 4.822, 10.134], [2.53, 9.601, 11.624], [7.672, 0.173, 7.35], [10.487, 10.149, 12.443], [0.144, 10.117, 7.558], [0.609, 8.67, 5.389], [5.844, 3.1, 6.688], [0.024, 8.908, 8.638], [0.727, 7.261, 6.19], [7.322, 1.73, 5.164], [10.422, 6.429, 11.722], [1.276, 2.333, 12.623], [3.438, 5.421, 10.494], [1.306, 0.767, 5.632], [0.179, 10.134, 5.927], [4.01, 8.935, 11.658], [0.671, 2.4, 7.605], [7.071, 3.376, 9.591], [3.73, 6.478, 6.456], [7.495, 7.1, 5.43], [5.086, 1.09, 9.335], [7.357, 3.101, 6.07], [9.741, 3.924, 14.186], [2.405, 1.402, 18.677], [7.748, 6.904, 22.56], [1.129, 3.264, 18.717], [6.722, 7.189, 14.444], [8.896, 1.654, 22.988], [7.83, 1.85, 18.635], [9.222, 3.406, 21.175], [7.97, 2.76, 15.9], [3.012, 6.618, 18.147], [3.646, 5.151, 22.985], [1.248, 3.402, 20.982], [1.209, 8.654, 22.94], [1.036, -0.09, 18.905], [3.319, 10.302, 14.546], [8.897, 8.652, 22.988], [4.217, 5.156, 17.416], [6.497, 3.406, 20.975], [9.112, 1.654, 17.046], [4.061, 1.83, 17.652], [4.12, 8.471, 17.724], [7.748, 3.404, 22.561], [3.652, 8.658, 22.984], [6.456, 8.656, 22.929], [5.088, 8.656, 21.455], [9.038, 6.503, 12.578], [10.34, 8.655, 21.466], [3.651, 1.655, 22.984], [0.819, 5.119, 12.134], [3.967, 3.404, 21.167], [5.012, -0.121, 17.622], [5.322, 8.565, 19.366], [10.628, 2.957, 17.078], [3.972, 6.905, 21.175], [7.772, 8.558, 18.672], [5.087, 1.656, 21.454], [7.751, -0.097, 22.561], [1.207, 1.656, 22.943], [10.339, 1.655, 21.467], [2.501, 3.403, 22.565], [6.675, -0.07, 18.72], [10.621, 7.295, 17.065], [9.22, 6.908, 21.17], [6.451, 5.155, 22.932], [2.501, 6.904, 22.565], [6.498, 6.903, 20.973], [1.25, 6.907, 20.981], [5.281, 5.174, 19.331], [3.971, -0.093, 21.168], [2.879, 3.701, 17.795], [10.328, 10.322, 17.205], [2.506, -0.096, 22.566], [7.759, 5.176, 18.53], [6.737, 6.833, 18.914], [3.597, 1.206, 15.843], [7.184, 4.51, 13.889], [5.354, 1.715, 19.332], [1.203, 5.159, 22.933], [2.353, 9.01, 18.382], [8.894, 5.157, 22.984], [5.085, 5.154, 21.457], [4.734, 7.071, 14.568], [6.455, 1.657, 22.928], [3.874, 5.588, 15.535], [1.415, 10.135, 14.594], [6.694, 3.515, 18.874], [10.434, 1.634, 19.347], [9.224, -0.096, 21.175], [1.25, -0.097, 20.985], [6.499, -0.096, 20.975], [1.125, 7.033, 18.743], [10.335, 5.158, 21.46], [0.452, 5.155, 19.228], [3.95, 8.648, 15.7], [9.528, 8.99, 14.677], [9.097, 8.724, 16.752], [8.116, 2.589, 13.851], [4.204, 6.078, 12.934], [10.529, 8.659, 19.416], [0.846, 7.691, 12.118], [3.396, 3.64, 12.43], [5.42, 3.423, 17.31], [1.191, 3.985, 13.722], [8.341, 6.019, 14.416]]}, "run_times": ["melt and quench of 2 cells with the learned potential PET-MAD, 64 runs (156 atoms): 1,996 to 5,693 s each on 4 vCPUs (AMD EPYC, Intel Xeon).", "r²SCAN relaxation, 128 runs (156 atoms): 351 to 2,498 s each on 16 vCPUs (AMD EPYC, Intel Xeon).", "HSE06 single point, 4 runs (156 atoms): 860 to 1,402 s each on 16 vCPUs (AMD EPYC, Intel Xeon)."]}